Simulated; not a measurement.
{"material": "amorphous SiO₂/largely crystalline HfO₂ with an oxide layer of 50% Ca and 50% Po", "family": "dipole layers between amorphous silica and largely crystalline hafnia", "design": {"dopant": "Ca", "codopant": "Po", "share": 50}, "added_cations_1e14_per_cm2": {"Ca": 3.63, "Po": 3.63}, "method": "Learned potentials made this structure. NEP89 quenched the two films, and PET-MAD relaxed them, and then, with every mass set to 25 u, melted the middle of the stack at 5000 K, held it at 3200 K for 4.5 ps, cooled it to 1400 K in 9 ps and then to 100 K, and relaxed it. r²SCAN at 500 eV (PAW, Γ point, dipole correction) then relaxed it for up to 12 steps, towards 0.12 eV/Å. Atoms tagged 0 stayed where the potentials put them, and those tagged 2 moved as one body. The undoped stacks' and crystalline oxides' values were calculated beforehand in the DFT code, with the same PAW files. A threshold shift is the vacuum step of a blank, which is the same stack with a layer of HfO₂, less this stack's.", "check_against_measurements": "This method missed its check: for six elements, differences between mean shifts were 0.32 V off, where 0.25 was allowed and predicting no change gives 0.44. That supports a large change's direction, and not its size. The other quantities are unchecked. No measured shift was compared for Ca. No measured shift was compared for Po.", "limits": "There is no silicon channel, gate metal or fixed charge, and the layer was put at the interface by hand. The potentials have no explicit long-range electrostatics. PET-MAD's energies favour large dipoles more than r²SCAN's do, so it probably exaggerates differences between layers. The slab's free faces can set its gap. The melt's height is fixed by an assumed volume for each oxide, which the added thickness mostly repeats.", "note": "This is one small glass. Its step scatters from glass to glass by 0.6 to 1.2 V, depending on the layer, so only the mean of many is a prediction. A state's shares are as the DFT code divides it among the atoms, and another division would give other shares.", "zero_of_the_shifts": "The blank only adds HfO₂ to HfO₂, which should shift nothing, yet its vacuum step lies 0.26 ± 0.05 V from that of the stack with no layer, for an unknown cause. So the zero of these shifts is unsure by about that much, and those from the blank were mostly more negative than the measured ones.", "threshold_shift_of_all_cells_V": {"mean": -0.968, "standard_error": 0.074, "cells": 127, "mean_from_the_stack_with_no_layer": -0.707}, "r2SCAN": {"vacuum_step_hafnia_less_silica_eV": -0.854, "slab_gap_eV": 2.816, "highest_filled_state_shares": {"O": 0.86, "Si": 0.01, "Hf": 0.01, "Po": 0.1, "Ca": 0.01}, "lowest_empty_state_shares": {"O": 0.49, "Si": 0.04, "Hf": 0.03, "Po": 0.44, "Ca": 0.01}, "threshold_shift_V": -0.096, "largest_force_left_eV_per_angstrom": 0.392, "dopants": {"Ca": {"effective_coordination_number": 5.51, "oxygen_bond_angstrom": 2.392, "share_of_its_oxygens_on_Si": 0.18, "share_of_its_oxygens_on_Hf": 0.65}, "Po": {"effective_coordination_number": 3.7, "oxygen_bond_angstrom": 2.086, "share_of_its_oxygens_on_Si": 0.56, "share_of_its_oxygens_on_Hf": 0.31}}, "Si_O_Si_bridges": 43, "oxygens_on_one_Si": 10, "O_O_bonds": 0}, "structure_from_the_learned_potentials": {"cell_angstrom": [10.5, 10.5, 29.0], "elements": "O O O O Si O O Si O O O Si O O Si O O Si O O O O O O O O O O Si O Si O Si O O Si O Si O O O O Si O Si O O Si O O Si Si Si O O Si O O O O O Si Si O Si Si O Si Si Si O O O O O O O O O O Hf Hf Hf Hf Hf O Hf O O Hf Hf O O O O O O O O Hf O O O Hf Hf O Hf O O Hf Hf O Hf O O Hf O O O O O O Hf O O Hf Hf Hf O O Hf Hf Hf O Hf O O O O O O O O O Po O O O Ca Ca O Po Ca O O O O O Po O O O Ca Po", "tags": "01000010101100001000110010110110011101110110101010101000111111100011011021212121222121112212122222112212122111122221211112211211211122221111122111111111111111111111", "positions_angstrom": [[1.927, 1.31, 7.6], [8.601, 6.258, 11.928], [3.949, 4.829, 5.829], [0.362, 1.265, 5.479], [1.901, 1.433, 5.967], [4.692, 8.739, 5.345], [7.067, 4.947, 13.633], [2.369, 4.428, 5.959], [2.4, 3.958, 13.96], [0.579, 6.617, 7.403], [9.824, 7.957, 13.99], [5.546, 5.326, 13.109], [9.398, 4.539, 7.18], [5.057, 4.369, 8.03], [8.849, 8.543, 6.025], [2.846, 0.21, 5.453], [0.782, 9.029, 12.021], [0.757, 1.27, 8.717], [10.086, 7.746, 5.304], [2.122, 8.178, 5.824], [9.63, 0.602, 11.617], [9.109, 4.001, 10.7], [7.41, 8.107, 5.392], [7.438, 3.297, 8.405], [5.619, 2.828, 10.207], [5.612, 6.641, 6.639], [4.722, 7.86, 9.46], [1.653, 6.876, 13.521], [5.364, 5.053, 6.599], [1.019, 3.781, 11.828], [5.828, 2.596, 11.805], [6.166, 9.104, 7.463], [8.04, 3.655, 6.928], [0.005, 3.487, 14.232], [0.559, 5.081, 9.509], [8.602, 7.901, 9.185], [9.86, 1.13, 7.912], [0.004, 9.91, 10.892], [5.06, 1.134, 12.008], [0.616, 2.553, 9.617], [2.357, 2.89, 5.406], [7.145, 7.953, 10.006], [8.346, 5.422, 10.573], [6.804, 4.389, 6.118], [1.251, 3.002, 13.242], [1.598, 4.3, 7.415], [5.402, 8.98, 11.704], [5.981, 8.136, 6.155], [7.394, 2.299, 12.276], [1.528, 5.65, 5.204], [5.651, 10.452, 11.043], [9.491, 1.085, 6.325], [6.171, 3.924, 9.17], [8.904, 10.156, 5.873], [3.611, 9.394, 7.651], [0.962, 7.053, 5.886], [5.096, 3.816, 12.547], [9.51, 8.868, 10.114], [8.918, 6.325, 9.326], [0.975, 0.033, 9.764], [6.801, 5.117, 10.091], [8.102, 0.806, 12.154], [5.69, 7.644, 10.749], [8.875, 8.168, 7.599], [4.966, 9.235, 8.542], [0.256, 5.11, 7.918], [5.605, 6.469, 11.861], [0.216, 3.836, 10.469], [3.306, 9.262, 6.051], [0.879, 8.289, 13.493], [5.079, 10.486, 9.538], [8.444, 2.309, 6.105], [2.6, 6.768, 23.734], [2.626, 0.578, 20.045], [2.596, 1.518, 23.737], [4.702, 0.649, 18.028], [6.098, 9.208, 23.792], [0.657, 0.72, 17.972], [4.345, 1.558, 21.782], [4.148, 8.547, 18.435], [9.599, 5.397, 22.262], [4.349, 2.811, 23.366], [0.85, 8.06, 23.364], [9.613, 4.452, 18.301], [7.847, 8.061, 23.364], [1.551, 9.327, 14.566], [0.688, 7.105, 19.66], [9.555, 2.932, 19.77], [7.848, 1.561, 21.782], [0.849, 2.81, 23.365], [0.895, 1.882, 19.6], [2.599, 9.208, 23.796], [1.168, 8.713, 18.696], [0.85, 4.282, 21.976], [0.844, 1.559, 21.78], [2.599, 3.959, 23.794], [9.597, 6.765, 23.734], [7.846, 6.81, 21.779], [4.498, 5.853, 18.079], [9.874, 9.76, 18.374], [6.097, 6.767, 23.734], [9.599, 3.956, 23.787], [2.6, 6.032, 20.003], [2.601, 0.147, 22.267], [8.216, 7.126, 16.385], [6.098, 1.518, 23.737], [6.098, 5.397, 22.263], [6.239, 4.736, 16.273], [9.53, 5.637, 20.101], [7.805, 7.011, 19.801], [4.299, 1.85, 19.609], [7.848, 9.533, 21.976], [6.098, 0.147, 22.266], [9.599, 9.205, 23.788], [6.099, 3.959, 23.791], [7.873, 1.747, 19.568], [4.346, 6.808, 21.777], [9.37, 8.208, 19.687], [6.208, 8.202, 19.946], [2.603, 3.12, 19.85], [0.852, 3.399, 18.06], [4.348, 4.281, 21.977], [4.348, 8.059, 23.364], [7.838, 0.197, 18.158], [6.141, 2.893, 19.748], [7.849, 2.811, 23.365], [5.946, 9.665, 18.53], [6.071, 4.385, 18.325], [4.348, 9.531, 21.978], [4.286, 3.345, 17.996], [2.54, 4.584, 18.359], [4.47, 7.037, 19.651], [9.6, 0.146, 22.264], [0.852, 9.533, 21.978], [2.599, 5.396, 22.264], [7.848, 4.283, 21.975], [6.111, 0.402, 20.186], [6.185, 2.181, 15.124], [6.093, 5.616, 20.113], [9.63, 0.416, 20.132], [7.881, 3.263, 17.894], [9.599, 1.514, 23.737], [0.848, 6.808, 21.78], [4.596, 5.79, 14.263], [8.121, 8.091, 12.883], [7.877, 10.448, 13.513], [9.444, 8.495, 16.845], [7.773, 5.974, 18.12], [4.743, 7.19, 15.974], [6.497, 10.403, 15.359], [2.632, 4.97, 16.352], [3.13, 0.093, 14.062], [2.691, 10.145, 17.529], [7.222, 7.654, 14.626], [4.431, 9.403, 15.285], [9.266, 5.304, 16.244], [6.644, 8.331, 17.085], [0.74, 5.866, 18.154], [1.085, 5.264, 14.964], [3.031, 1.273, 15.625], [7.244, 0.149, 10.927], [1.631, 1.476, 13.078], [4.135, 3.388, 15.479], [7.603, 3.662, 15.198]]}, "structure_after_r2SCAN": {"cell_angstrom": [10.5, 10.5, 29.0], "elements": "O O O O Si O O Si O O O Si O O Si O O Si O O O O O O O O O O Si O Si O Si O O Si O Si O O O O Si O Si O O Si O O Si Si Si O O Si O O O O O Si Si O Si Si O Si Si Si O O O O O O O O O O Hf Hf Hf Hf Hf O Hf O O Hf Hf O O O O O O O O Hf O O O Hf Hf O Hf O O Hf Hf O Hf O O Hf O O O O O O Hf O O Hf Hf Hf O O Hf Hf Hf O Hf O O O O O O O O O Po O O O Ca Ca O Po Ca O O O O O Po O O O Ca Po", "tags": "01000010101100001000110010110110011101110110101010101000111111100011011021212121222121112212122222112212122111122221211112211211211122221111122111111111111111111111", "positions_angstrom": [[1.927, 1.31, 7.6], [8.56, 6.483, 11.884], [3.949, 4.829, 5.829], [0.362, 1.265, 5.479], [1.901, 1.433, 5.967], [4.692, 8.739, 5.345], [6.986, 5.272, 13.512], [2.369, 4.428, 5.959], [2.127, 4.174, 14.308], [0.579, 6.617, 7.403], [9.554, 8.507, 14.128], [5.458, 5.415, 12.964], [9.398, 4.539, 7.18], [5.057, 4.369, 8.03], [8.849, 8.543, 6.025], [2.846, 0.21, 5.453], [0.658, 9.171, 12.088], [0.757, 1.27, 8.717], [10.086, 7.746, 5.304], [2.122, 8.178, 5.824], [9.609, 0.72, 11.496], [9.17, 4.082, 10.802], [7.41, 8.107, 5.392], [7.438, 3.297, 8.405], [5.563, 2.84, 10.141], [5.612, 6.641, 6.639], [4.677, 7.882, 9.438], [1.268, 7.125, 13.738], [5.364, 5.053, 6.599], [1.072, 3.849, 11.899], [5.816, 2.674, 11.728], [6.166, 9.104, 7.463], [8.04, 3.655, 6.928], [-0.365, 4.119, 14.165], [0.59, 5.068, 9.506], [8.615, 7.901, 9.176], [9.86, 1.13, 7.912], [-0.045, 9.964, 10.86], [5.096, 1.188, 12.0], [0.611, 2.54, 9.669], [2.357, 2.89, 5.406], [7.126, 7.987, 9.904], [8.379, 5.486, 10.633], [6.804, 4.389, 6.118], [0.929, 3.368, 13.48], [1.598, 4.3, 7.415], [5.519, 9.048, 11.639], [5.981, 8.136, 6.155], [7.384, 2.429, 12.173], [1.528, 5.65, 5.204], [5.67, 10.532, 10.978], [9.491, 1.085, 6.325], [6.184, 3.951, 9.162], [8.904, 10.156, 5.873], [3.611, 9.394, 7.651], [0.962, 7.053, 5.886], [5.08, 3.885, 12.452], [9.477, 8.906, 10.11], [8.938, 6.33, 9.328], [0.988, 0.02, 9.751], [6.845, 5.09, 10.129], [8.084, 0.95, 11.987], [5.697, 7.703, 10.669], [8.875, 8.168, 7.599], [4.966, 9.235, 8.542], [0.256, 5.11, 7.918], [5.504, 6.525, 11.723], [0.267, 3.859, 10.528], [3.306, 9.262, 6.051], [0.651, 8.615, 13.64], [5.011, 10.511, 9.516], [8.444, 2.309, 6.105], [2.693, 8.209, 23.633], [2.706, 1.95, 19.94], [2.689, 2.96, 23.636], [4.752, 2.027, 17.873], [6.19, 10.649, 23.691], [0.732, 2.049, 17.853], [4.438, 2.999, 21.681], [4.262, 9.962, 18.417], [9.691, 6.838, 22.161], [4.441, 4.252, 23.266], [0.942, 9.501, 23.263], [9.71, 5.807, 18.224], [7.94, 9.502, 23.263], [1.436, 9.647, 14.605], [0.785, 8.458, 19.566], [9.688, 4.323, 19.685], [7.94, 3.002, 21.681], [0.941, 4.251, 23.264], [0.962, 3.224, 19.487], [2.691, 10.65, 23.695], [1.237, 10.05, 18.608], [0.942, 5.723, 21.875], [0.937, 3.0, 21.679], [2.691, 5.401, 23.693], [9.689, 8.206, 23.633], [7.938, 8.251, 21.678], [4.55, 7.171, 17.974], [9.919, 11.101, 18.269], [6.189, 8.208, 23.633], [9.691, 5.397, 23.686], [2.715, 7.442, 19.908], [2.693, 1.588, 22.166], [8.291, 8.391, 16.26], [6.19, 2.959, 23.636], [6.19, 6.838, 22.162], [6.179, 5.654, 16.19], [9.608, 7.029, 19.974], [7.92, 8.377, 19.686], [4.394, 3.185, 19.516], [7.94, 10.975, 21.875], [6.191, 1.588, 22.166], [9.691, 10.646, 23.687], [6.191, 5.4, 23.69], [7.968, 3.124, 19.509], [4.438, 8.249, 21.676], [9.469, 9.596, 19.631], [6.378, 9.602, 19.707], [2.615, 4.506, 19.729], [0.909, 4.725, 17.798], [4.44, 5.722, 21.876], [4.44, 9.5, 23.263], [7.982, 1.574, 18.137], [6.216, 4.29, 19.708], [7.941, 4.252, 23.264], [6.075, 11.068, 18.323], [6.13, 5.71, 18.265], [4.441, 10.973, 21.877], [4.358, 4.639, 17.975], [2.66, 5.954, 18.271], [4.593, 8.422, 19.535], [9.692, 1.588, 22.164], [0.944, 10.974, 21.877], [2.691, 6.837, 22.163], [7.94, 5.724, 21.874], [6.163, 1.805, 20.047], [6.259, 2.945, 15.209], [6.195, 7.024, 20.016], [9.756, 1.82, 20.037], [7.958, 4.586, 17.887], [9.691, 2.956, 23.636], [0.94, 8.249, 21.679], [4.423, 5.848, 14.047], [7.928, 8.302, 12.887], [7.728, 10.571, 13.305], [9.502, 9.763, 16.803], [7.74, 7.362, 17.957], [4.584, 7.54, 15.478], [6.026, 11.101, 14.938], [2.786, 6.062, 16.23], [2.853, 0.448, 13.84], [2.74, 11.391, 17.602], [7.006, 8.018, 14.607], [4.307, 9.656, 14.531], [9.353, 6.512, 16.24], [6.745, 9.848, 16.746], [0.875, 7.177, 18.082], [0.954, 5.693, 15.216], [3.422, 1.58, 15.36], [7.236, 0.312, 10.741], [1.08, 1.79, 13.59], [4.106, 3.978, 15.6], [7.56, 4.448, 15.317]]}, "run_times": ["melt and quench of 2 cells with the learned potential PET-MAD, 64 runs (164 atoms): 1,978 to 8,835 s each on 4 vCPUs (AMD EPYC, Intel Xeon).", "r²SCAN relaxation, 127 runs (164 atoms): 495 to 2,556 s each on 16 vCPUs (AMD EPYC, Intel Xeon).", "HSE06 single point, 4 runs (164 atoms): 1,406 to 2,789 s each on 16 vCPUs (Intel Xeon)."]}